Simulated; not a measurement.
{"subject": "InGaZnO₄ with Al on 11.1% of the Ga sites (1.4×10²¹ cm⁻³)", "series": ["Dopants on 11.1% of the Ga sites of InGaZnO₄ (1.4×10²¹ cm⁻³)", "Al on Ga in InGaZnO₄"], "host": {"name": "InGaZnO₄", "space_group": "R3m", "conventional_vectors_ang": {"a": [-1.655, 2.867, 0.0], "b": [3.311, 0.0, 0.0], "c": [0.0, 0.0, -25.765]}, "about": "Its lattice was relaxed beforehand in our DFT code, with r²SCAN. It's a crystal with its Ga and Zn in separate layers. Real IGZO has those mixed, and in transistors is mostly amorphous.", "conduction_edge_at": "Γ", "valence_edge_at": "0.33 of the way from Γ to Z"}, "cell": {"about": "One neutral dopant in a periodic cell with the undoped lattice, so the dopants form an ordered array, all of them substitutional, with no pairs, clusters or compensating defects. It doesn't show whether so much can be dissolved, or how much of it would be active in a real sample. In particular, one neutral dopant can't form a negative DX centre by taking another's electron.", "formula": "Zn9In9Ga8O36Al", "nearest_dopants_apart_ang": 9.9, "vectors_ang": [[-4.966, 8.601, 0.0], [9.932, 0.0, 0.0], [4.966, -0.956, -8.588]]}, "structure": {"method": "r²SCAN in VASP 6.6.1 (our patched build), on a k-mesh of 3×3×3, through Γ, with our own optimiser. PBEsol first relaxed 6 starts with no symmetry in a cell of 63 atoms: the dopant on its site, with its neighbours moved out or in, with a bond broken in either of two ways, and shaken. r²SCAN then relaxed the lowest few there, each with the symmetry that it nearly had, and the best once more with no symmetry and a bond stretched. A form with less symmetry is taken only if it's lower by about 0.03 eV. In r²SCAN, a dopant whose valence differs from the replaced atom's began with a moment, and unless one is given lost it, or was lower without it. A hybrid's own relaxation, which wasn't run, might trap a carrier that this leaves free.", "site": "Ga site, beside 5 O", "point_group": "m", "dopant's_move_ang": 0.01, "bonds_ang": ["O 1.840", "O 1.840", "O 1.841", "O 1.901", "O 1.916"], "the_replaced_atom's_bonds_ang": ["O 1.911", "O 1.911", "O 1.911", "O 1.954", "O 1.971"], "atoms_near_the_dopant_ang": ["Al 0.000 0.000 0.000", "O -1.594 0.920 -0.015", "O 1.594 0.920 -0.015", "O 0.000 -1.841 -0.016", "O 0.000 -0.001 1.901", "O 0.000 0.000 -1.916", "Zn 0.000 -1.888 -2.544", "Zn -1.636 0.943 -2.546", "Zn 1.636 0.943 -2.546", "Ga 1.643 -2.854 -0.010", "Ga -1.644 -2.854 -0.010", "Ga 3.294 0.005 -0.012", "Ga -3.294 0.005 -0.012", "Ga -1.650 2.850 -0.011", "Ga 1.650 2.850 -0.011", "In -1.649 0.952 3.002", "In 1.648 0.952 3.002", "In 0.000 -1.903 3.003", "O 3.308 -1.910 -0.031", "O -3.308 -1.910 -0.031", "O 0.000 3.821 -0.030", "O 3.307 0.003 1.938", "O -3.307 0.003 1.938", "O 1.651 -2.868 1.940", "O -1.651 -2.868 1.940", "O -1.659 2.864 1.940", "O 1.659 2.864 1.940", "O -1.656 2.855 -1.979", "O 1.656 2.855 -1.979", "O 1.645 -2.862 -1.980", "O -1.645 -2.862 -1.980", "O 3.303 0.008 -1.978", "O -3.303 0.008 -1.978"], "notes": ["This cell's shape keeps only a mirror of the crystal's symmetry."]}, "lattice_strain": {"method": "r²SCAN in VASP 6.6.1 (our patched build): the doped cell's stress, less the undoped cell's and corrected for the plane waves' cutoff and the forces left on its atoms, over the host's stiffness. This is the strain that would free the cell, to first order, averaged over the dopant's orientations. It includes the free carriers' own effect. The bands below are at the undoped lattice, and the gap's further change is the undoped host's under this strain, in r²SCAN.", "known_error": "Against measured lattices, for 17 dopants in Si, Ge, diamond, GaAs, GaSb and two oxides, the median error in the strain over the dopants' density was 0.25 Å³, or 9%, with every sign right, which passed our check. In those oxides, Nb's in SrTiO₃ was 1% too large, and Sn's in In₂O₃ 37% too small. It has no layered host.", "mean_linear_strain_percent": -0.165, "by_axis_percent": {"across c": -0.21, "along c": -0.074}, "linear_strain_over_the_dopants'_density_ang3": -1.21, "gap's_further_change_eV": 0.017}, "bands": {"method": "Each method is a self-consistent run in VASP 6.6.1 (our patched build) on the structure above, with a Gaussian smearing of 0.08 eV and no spin–orbit coupling. Our own script unfolds its orbitals by projecting them on the host's Bloch states. A doped cell's band edge is where most of the weight of the host's edge state has gone, so the dopant's own states may lie in the gap beyond it. Where the dopant splits degenerate states, an edge or valley is the mean of those that fold onto one k-point of the cell. Changes are from the same cell with no dopant, and an edge's own shift is against the mean potential at the cores of the host's atoms beyond the dopant's neighbours. A share on an atom is that of the weight within all the atoms' spheres. Carriers count as free where over half of their orbital (or 35%, if that gives a whole number of them) lies on the host's few states nearest the edge, or nearly all on its nearest dozen, and the edge itself holds some. Two filled orbitals that share one such state evenly count as one. The plane waves reach 430 eV, with the PAW files Al_GW, Ga_d_GW, In_d_GW, O_GW and Zn_GW. The array folds host states near the conduction edge onto each other, and the dopant's self-consistent potential mixes them. The scattering potential is the root-mean-square matrix element between those that first become nearly level, about 1.51 eV from the edge and 0.73 Å⁻¹ apart, times the cell's volume. Where a second band is nearly level at the same wavevector, the mean includes the element with it too, which may be zero by symmetry. In the Born approximation the rate of scattering between them goes as its square. It isn't a mobility, and says nothing of scattering between other states. It's left out where the dopant mixes them strongly with further levels.", "known_error": "For 11 isovalent dopants in tetrahedral hosts and In₂O₃, HSE06's change of gap, with the lattice free, always had the measured sign, and a median error of 0.02 eV, or 18% (15 to 34% in the meta-GGAs). It missed our check on the differences between one host's dopants. In our tests on F in ZnO and Al in Si, a cutoff of 620 eV with finer grids moved the meta-GGAs' change of gap, Fermi level and mass by at most 1%. For Al in 54 atoms of Si, a finer k-mesh moved HSE06's by 3%, 1% and under 1%. The array's shape matters. For 147 dopants in two shapes of cell, scaled to one concentration, r²SCAN's change of gap differed by a median of 0.012 eV (28% of it), and for one in ten by over 0.04 eV, or more than its own size. ", "HSE06, a screened hybrid": {"k_mesh": "2×2×2, shifted off Γ", "spin": "It was run without spin.", "outcome": "It gives no free carriers.", "undoped_gap_eV": 2.995, "gap_change_eV": 0.047, "conduction_edge": {"shift_eV": 0.048, "weight_kept_percent": 100, "on_the_dopant_percent": 1.0}, "valence_edge": {"shift_eV": 0.0, "weight_kept_percent": 99, "on_the_dopant_percent": 0.1}, "gap_between_the_cell's_filled_and_empty_bands_at_the_k_points_run_eV": 3.041, "conduction_band_at_the_level_that_one_electron_for_each_dopant_would_reach": {"slope_over_the_undoped_band's": 0.99, "with_only_the_seven_nearest_put_down_to_the_array": 0.99, "with_the_array's_own_slowing": 0.99, "weight_kept_percent": 99, "on_the_dopant_percent": 0.6, "mostly_in_its_shell": "s", "on_the_replaced_atom_when_undoped_percent": 1.8}, "scattering_potential_for_electrons_eV_ang3": 33.0}, "r²SCAN, a meta-GGA": {"k_mesh": "5×5×5, through Γ", "spin": "It was run without spin.", "outcome": "It gives no free carriers.", "undoped_gap_eV": 1.749, "gap_change_eV": 0.053, "conduction_edge": {"shift_eV": 0.051, "weight_kept_percent": 100, "on_the_dopant_percent": 1.0}, "valence_edge": {"shift_eV": -0.003, "weight_kept_percent": 99, "on_the_dopant_percent": 0.1}, "gap_between_the_cell's_filled_and_empty_bands_at_the_k_points_run_eV": 1.801, "conduction_band_at_the_level_that_one_electron_for_each_dopant_would_reach": {"slope_over_the_undoped_band's": 0.99, "with_only_the_seven_nearest_put_down_to_the_array": 0.99, "with_the_array's_own_slowing": 0.99, "weight_kept_percent": 99, "on_the_dopant_percent": 0.6, "mostly_in_its_shell": "s", "on_the_replaced_atom_when_undoped_percent": 1.8}, "scattering_potential_for_electrons_eV_ang3": 34.0}, "TASK, a meta-GGA made for band gaps": {"k_mesh": "5×5×5, through Γ", "spin": "It was run without spin.", "outcome": "It gives no free carriers.", "undoped_gap_eV": 2.672, "gap_change_eV": 0.062, "conduction_edge": {"shift_eV": 0.059, "weight_kept_percent": 100, "on_the_dopant_percent": 0.8}, "valence_edge": {"shift_eV": -0.004, "weight_kept_percent": 99, "on_the_dopant_percent": 0.1}, "gap_between_the_cell's_filled_and_empty_bands_at_the_k_points_run_eV": 2.733, "conduction_band_at_the_level_that_one_electron_for_each_dopant_would_reach": {"slope_over_the_undoped_band's": 0.99, "with_only_the_seven_nearest_put_down_to_the_array": 0.99, "with_the_array's_own_slowing": 0.98, "weight_kept_percent": 99, "on_the_dopant_percent": 0.5, "mostly_in_its_shell": "s", "on_the_replaced_atom_when_undoped_percent": 2.1}, "scattering_potential_for_electrons_eV_ang3": 41.0}, "LAK, a meta-GGA made for gaps and bonding": {"k_mesh": "5×5×5, through Γ", "spin": "It was run without spin.", "outcome": "It gives no free carriers.", "undoped_gap_eV": 1.981, "gap_change_eV": 0.05, "conduction_edge": {"shift_eV": 0.048, "weight_kept_percent": 100, "on_the_dopant_percent": 1.0}, "valence_edge": {"shift_eV": -0.002, "weight_kept_percent": 99, "on_the_dopant_percent": 0.1}, "gap_between_the_cell's_filled_and_empty_bands_at_the_k_points_run_eV": 2.03, "conduction_band_at_the_level_that_one_electron_for_each_dopant_would_reach": {"slope_over_the_undoped_band's": 0.99, "with_only_the_seven_nearest_put_down_to_the_array": 0.99, "with_the_array's_own_slowing": 0.99, "weight_kept_percent": 99, "on_the_dopant_percent": 0.6, "mostly_in_its_shell": "s", "on_the_replaced_atom_when_undoped_percent": 1.9}, "scattering_potential_for_electrons_eV_ang3": 34.0}, "agreement": "The methods agree on the number of free carriers. At the undoped lattice the gap widens in HSE06, r²SCAN, TASK and LAK."}, "repeat_in_a_second_code": {"method": "This case was drawn to be run in PBEsol in both VASP and Quantum ESPRESSO 7.5 (PseudoDojo's norm-conserving potentials, at 90 Ry), on the same structure and k-points. That tests the programs and potentials, and not the functional or our unfolding, since both take VASP's weights. Nor are these strains predictions, as the atoms aren't at rest in PBEsol.", "gap_change_eV": {"VASP": 0.051, "Quantum ESPRESSO": 0.05, "difference_percent": -2}, "conduction_band's_slope_over_the_undoped_one's": {"VASP": 0.991, "Quantum ESPRESSO": 0.991, "difference_percent": 0}, "scattering_potential_for_electrons_eV_ang3": {"VASP": 30, "Quantum ESPRESSO": 30, "difference_percent": 0}, "linear_strain_over_the_dopants'_density_ang3": {"VASP": -1.07, "Quantum ESPRESSO": -1.07, "difference_percent": 0}}, "run_times": ["PBEsol bands of the doped cell in Quantum ESPRESSO (63 atoms): 865 s on 32 vCPUs (Intel Xeon).", "PBEsol bands of the undoped cell in Quantum ESPRESSO (63 atoms): 1,118 s on 32 vCPUs (AMD EPYC)."]}